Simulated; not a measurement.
{"formula": "HoWO4Br", "space_group": "P-1", "property": "orbital make-up of the electronic states", "method": {"name": "r²SCAN, with Löwdin's projections of the states", "program": "our DFT code", "known_error": "In our tests on 61 crystals, our DFT code and VASP agreed within 0.05 eV on a centre and 1 point on a share nine times in ten, but another choice of orbitals often changes a share by 10 to 60% of itself, and typically moves a centre by 0.1 eV, or by 0.3 for an early metal's d and 0.7 for a metal's p."}, "notes": ["Our DFT code projects the states on free atoms' orbitals, made orthogonal by Löwdin's method, and our own script averages over energy, so counts and shares are approximate.", "A shell's centre is the mean energy of the middle 80% of its filled states, over all its element's atoms, and its marks are the means around their 10% and 90% points. Its count includes its share of the bonds, so a formally empty shell has one too.", "What a shell has below the lowest energy that is counted, as in the 2s bands of N, O and F, is left out, so its count can be short.", "Energies are from the valence-band top, and states are counted down to −12 eV. A shell may have gaps between its marks, so its centre is a mean and needn't be a level. Weight in a distant band can pull a mark far out, and the centre too.", "The shares of the highest filled and the lowest empty state are means over any states that are degenerate with them. Those within 0.3 eV can differ, since a flatter band nearby can outweigh that state.", "The rest of the states lies in shells that aren't named, such as most elements' outer s, or in no orbital, as between the atoms. Most metals' empty p shells aren't projected on, so their neighbours' counts and shares take in part of that weight.", "The d shell of Ho is wide enough to take in part of the neighbours' states, so its weight in the filled states can be too high.", "These states are calculated without spin–orbit coupling, which would split Br 4p and W 5d.", "The remaining notes are on the crystal's structure and ground state.", "Ho is calculated as trivalent, with its 4f electrons held in the core, so their moment and levels are left out. Its PAW file is pslibrary's, regenerated with an added f projector that was set by agreement with VASP.", "The gap in r²SCAN is usually too narrow, but the 4f levels that are left out, above all Pr's and Tb's, can really lie inside a wide gap, and make the real one narrower still.", "The ground state's values with spin–orbit coupling are our DFT code's without it, plus the changes that VASP finds in r²SCAN, since our DFT code can't add it with our PAW files that hold 4f electrons in the core."], "structure": {"cell": {"a": 6.936, "b": 7.213, "c": 10.828, "alpha": 102.52, "beta": 108.31, "gamma": 95.06}, "sites": [["Ho", "2i", 0.1235, 0.336, 0.2348], ["Ho", "2i", 0.1674, 0.1014, 0.7317], ["W", "2i", 0.2244, 0.8168, 0.1329], ["W", "2i", 0.2676, 0.585, 0.6253], ["O", "2i", 0.0913, 0.0092, 0.1847], ["O", "2i", 0.149, 0.6283, 0.1981], ["O", "2i", 0.1572, 0.7791, 0.7033], ["O", "2i", 0.1519, 0.7369, 0.9566], ["O", "2i", 0.1607, 0.5018, 0.4467], ["O", "2i", 0.229, 0.3931, 0.6969], ["O", "2i", 0.4654, 0.3474, 0.3333], ["O", "2i", 0.5064, 0.1096, 0.7964], ["Br", "2i", 0.2359, 0.9887, 0.4786], ["Br", "2i", 0.3133, 0.2782, 0.0172]], "relaxed_in": "r²SCAN", "starting_structure": "a calculated one from the Materials Project"}, "values": {"filled_shells": {"Ho 5d": {"electrons_per_atom": 1.2, "centre_eV": -3.93, "lower_mark_eV": -5.8, "upper_mark_eV": -1.5}, "W 5d": {"electrons_per_atom": 3.1, "centre_eV": -5.27, "lower_mark_eV": -6.0, "upper_mark_eV": -4.2}, "O 2p": {"electrons_per_atom": 4.8, "centre_eV": -3.76, "lower_mark_eV": -5.7, "upper_mark_eV": -2.0}, "Br 4p": {"electrons_per_atom": 5.5, "centre_eV": -1.29, "lower_mark_eV": -2.9, "upper_mark_eV": -0.6}}, "shares_within_0.3_eV_of_the_valence_band_top_percent": {"Br 4p": 93, "Ho 5d": 4, "O 2p": 2, "the rest": 1}, "shares_within_0.3_eV_of_the_conduction_band_bottom_percent": {"W 5d": 53, "O 2p": 22, "Ho 5d": 21, "Br 4p": 1, "the rest": 4}, "shares_of_the_highest_filled_state_percent": {"Br 4p": 93, "Ho 5d": 4, "O 2p": 2, "the rest": 1}, "shares_of_the_lowest_empty_state_percent": {"W 5d": 53, "Ho 5d": 26, "O 2p": 17, "Br 4p": 1, "the rest": 3}}, "ground_state": {"method": "r²SCAN", "program": "our DFT code", "energy_above_hull_meV_per_atom": 0, "magnetic_order_without_4f_moments": "none"}, "run_times": {"this_property": ["Our DFT code, r²SCAN single point with density of states (28 atoms, 48 k-points, 432-point k-mesh for the density of states): 2.3 min on 16 vCPUs (AMD EPYC)."]}}